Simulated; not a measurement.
{"film": "amorphous In–Ga oxide (In:Ga = 3:1)", "defect": "none", "method": "Plane-wave PAW DFT in VASP 6.6.1, with the potentials In_d, Ga_d_GW, Zn, O and H, at 450 eV, in a periodic amorphous cell of about 72 metal atoms, made self-consistent at the one k-point (¼, ¼, ¼). Each run begins with a rough one in PBEsol, which in a charged cell gives a BRMIX warning, as it starts from neutral atoms. Every run is a single point at a structure that r²SCAN relaxed in our DFT code, in a cell that a learned potential had quenched. r²SCAN and LAK are meta-GGAs, and HSE06 is a screened hybrid. A quadrupole coupling, as NMR sees it, is C_Q = eQV_zz/h, where V_zz is the largest principal value in size of the electric field gradient at the nucleus, with the atoms at rest and no spin. η is that tensor's asymmetry, from 0 to 1, and near 1 the sign of C_Q means little. Q is 2.85783 for ²H, −25.58 for ¹⁷O, 772 for ¹¹⁵In, 107 for ⁷¹Ga and 122 for ⁶⁷Zn, in mb (Pyykkö, Mol. Phys. 116, 1328, 2018), the last good to 8%. The cores are frozen, so their polarisation is left out. Semicore r²SCAN frees the s and p shells under the metals' d shells, with their _sv_GW potentials at 520 eV. In, Ga and Zn count as bonded to O within 2.65, 2.35 and 2.5 Å, and to H within 2.45, 2.2 and 2.25, and H to O within 1.3.", "film's_making": "The film is modelled by 8 cubic, periodic and stoichiometric cells of 180 atoms, with no surface and no hydrogen of their own. A learned potential cooled each from a melt, at 10 K/ps from 1,900 to 700 K, at no pressure. r²SCAN relaxed the cells to zero pressure, though a cube keeps a shear stress of about 1 GPa, and aged them: it put a vacancy (neutral, and +2) or a proton at each O, or a hydride beside each metal atom, relaxed, undid that and relaxed again, and kept any form that was over 0.04 eV lower with no O–O or metal–metal bond. A wider search can still find lower ones. A sputtered or ALD film isn't made so, and its structure may differ.", "known_errors": "Against PySCF's r²SCAN with all electrons in 11 small molecules, the gradients at In, Ga and Zn were on average 10 to 12% too small with the usual potentials, and 2 to 4% with semicore ones, which free the next s and p shells. With either they were about 4% too small at O, and 3% too large at H. In four cells of amorphous InGaZnO₄, semicore potentials raised In's by 10%, Ga's by 9% and Zn's by 4%. No value here is corrected for that. In five defects' cells with the usual potentials, a cutoff of 600 eV or four k-points moved an element's in r²SCAN by under 1% on average. No larger cell was tried, and no second code has repeated a film.", "lab_check": "Against seven measured couplings of Zn, Ga and O in crystalline oxides and hydroxides, r²SCAN's median miss was 20%, which misses our bar of 15%, LAK's 20% and HSE06's 18%. r²SCAN's were 20 to 26% too small at three Ga, 43% at the one Zn, and up to 17% too large at three O. With semicore potentials, which we tried afterwards, its median miss was 18%. We found none at In or H, or in a film.", "series": "Quadrupole couplings: perfect cells of amorphous In–Ga oxide (In:Ga = 3:1)", "cell": {"name": "cell 2", "atoms": "In54 Ga18 O108", "side_Å": 13.36, "film's_density_g/cm³": 6.51}, "¹¹⁵In": {"columns": "the atom (and its neighbours), its shortest and longest bonds in Å, C_Q in MHz in r²SCAN, LAK, HSE06 and semicore r²SCAN, and η in r²SCAN", "rows": ["0 (6 O) 2.07 2.43 -179 -177 -191 -193 0.95", "1 (5 O) 2.00 2.25 -123 -121 -129 -138 0.81", "2 (5 O) 2.10 2.24 270 266 285 297 0.48", "3 (5 O) 2.06 2.27 -273 -271 -287 -281 0.49", "4 (6 O) 2.10 2.33 -158 -156 -167 -166 0.81", "5 (6 O) 2.10 2.60 229 226 239 260 0.51", "6 (6 O) 2.13 2.26 -175 -174 -184 -188 0.67", "7 (4 O) 2.01 2.18 -324 -319 -345 -338 0.30", "8 (6 O) 2.07 2.49 -288 -285 -306 -311 0.79", "9 (6 O) 2.06 2.30 204 202 213 227 0.81", "10 (6 O) 2.13 2.23 -73 -71 -77 -85 0.93", "11 (5 O) 2.02 2.22 -282 -279 -299 307 0.94", "12 (5 O) 2.03 2.31 217 215 228 232 0.38", "13 (6 O) 2.08 2.33 304 301 317 328 0.51", "14 (5 O) 2.05 2.23 183 181 192 196 0.35", "15 (6 O) 2.07 2.52 -287 -286 -302 305 0.97", "16 (6 O) 2.08 2.58 -295 -293 -313 -312 0.90", "17 (5 O) 2.09 2.24 257 254 270 287 0.32", "18 (6 O) 2.12 2.45 -150 -147 -158 -162 0.48", "19 (5 O) 2.02 2.34 364 362 381 391 0.58", "20 (6 O) 2.09 2.39 -222 -220 -235 -237 0.32", "21 (6 O) 2.12 2.32 -195 -194 -207 -202 0.79", "22 (6 O) 2.06 2.28 -221 -220 -234 -243 0.96", "23 (6 O) 2.10 2.48 229 225 242 250 0.49", "24 (6 O) 2.08 2.46 -253 -252 -268 -267 0.34", "25 (5 O) 2.11 2.18 -185 -182 -196 193 0.96", "26 (7 O) 2.03 2.64 -296 -294 -314 -314 0.58", "27 (5 O) 2.10 2.28 267 265 280 296 0.48", "28 (6 O) 2.10 2.30 -168 -167 -176 -182 0.85", "29 (6 O) 2.11 2.21 74 74 78 84 0.45", "30 (6 O) 2.05 2.29 -229 -227 -240 -245 0.24", "31 (5 O) 2.06 2.19 198 196 206 212 0.62", "32 (6 O) 2.13 2.60 263 258 278 295 0.28", "33 (6 O) 2.17 2.34 -66 -64 -70 -66 0.83", "34 (5 O) 2.06 2.24 -145 -144 -152 -159 0.64", "35 (6 O) 2.09 2.39 166 163 174 186 0.18", "36 (5 O) 2.07 2.24 210 204 222 225 0.84", "37 (6 O) 2.06 2.45 -201 -199 -213 -211 0.89", "38 (6 O) 2.13 2.45 -108 -107 -111 -114 0.79", "39 (5 O) 2.08 2.22 148 146 153 169 0.21", "40 (6 O) 2.07 2.38 113 112 120 126 0.13", "41 (5 O) 2.06 2.21 354 349 373 397 0.47", "42 (5 O) 2.07 2.29 -177 -175 -188 -190 0.89", "43 (6 O) 2.05 2.34 141 140 148 150 0.19", "44 (6 O) 2.03 2.56 -206 -205 -216 -205 0.49", "45 (5 O) 2.07 2.29 227 225 238 243 0.66", "46 (5 O) 2.03 2.24 454 447 478 499 0.14", "47 (5 O) 2.05 2.24 -216 -215 -228 -229 0.77", "48 (6 O) 2.09 2.30 245 242 257 272 0.15", "49 (6 O) 2.04 2.47 319 317 334 336 0.07", "50 (6 O) 2.13 2.36 190 187 198 199 0.87", "51 (6 O) 2.11 2.27 214 212 225 232 0.39", "52 (5 O) 2.07 2.27 -163 -161 -174 -177 0.67", "53 (4 O) 1.98 2.12 -331 -328 -350 -348 0.23"], "mean_size_of_C_Q_MHz": {"all": {"r²SCAN": 219, "LAK": 217, "HSE06": 231, "semicore r²SCAN": 236}, "the 20 with 5 O": {"r²SCAN": 236, "LAK": 233, "HSE06": 248, "semicore r²SCAN": 256}, "the 31 with 6 O": {"r²SCAN": 199, "LAK": 197, "HSE06": 209, "semicore r²SCAN": 214}}}, "⁷¹Ga": {"columns": "the atom (and its neighbours), its shortest and longest bonds in Å, C_Q in MHz in r²SCAN, LAK, HSE06 and semicore r²SCAN, and η in r²SCAN", "rows": ["54 (4 O) 1.83 1.88 6.3 6.3 6.5 7.1 0.87", "55 (4 O) 1.81 1.91 13.6 13.8 14.0 14.2 0.55", "56 (4 O) 1.81 1.88 18.3 18.4 18.8 20.1 0.24", "57 (5 O) 1.84 2.07 -15.4 -15.5 -15.9 -16.2 0.63", "58 (5 O) 1.90 1.98 12.2 12.5 12.6 13.4 0.04", "59 (5 O) 1.84 2.13 -14.5 -14.6 -15.1 -15.6 0.71", "60 (5 O) 1.89 2.18 -6.9 -7.0 -7.3 -7.2 0.66", "61 (4 O) 1.81 1.91 19.9 20.2 20.9 21.8 0.41", "62 (4 O) 1.80 1.91 13.9 14.0 14.5 14.7 0.10", "63 (4 O) 1.81 1.90 16.0 15.9 16.5 16.9 0.80", "64 (5 O) 1.82 2.06 -17.5 -17.6 -18.1 -18.6 0.50", "65 (4 O) 1.81 1.90 -11.2 -11.2 -11.8 -12.2 0.82", "66 (4 O) 1.78 1.91 -18.9 -18.9 -19.7 -20.5 0.88", "67 (4 O) 1.86 1.97 29.9 30.2 30.9 32.9 0.97", "68 (4 O) 1.79 1.91 15.5 15.5 16.2 16.3 0.28", "69 (4 O) 1.83 1.88 17.9 17.9 18.3 19.7 0.15", "70 (5 O) 1.89 2.24 -14.5 -14.7 -15.0 -16.3 0.13", "71 (4 O) 1.82 1.89 15.2 15.3 15.9 16.5 0.85"], "mean_size_of_C_Q_MHz": {"all": {"r²SCAN": 15.4, "LAK": 15.5, "HSE06": 16.0, "semicore r²SCAN": 16.7}, "the 12 with 4 O": {"r²SCAN": 16.4, "LAK": 16.5, "HSE06": 17.0, "semicore r²SCAN": 17.8}, "the 6 with 5 O": {"r²SCAN": 13.5, "LAK": 13.7, "HSE06": 14.0, "semicore r²SCAN": 14.5}}}, "¹⁷O": {"columns": "the atom (and its neighbours), its shortest and longest bonds in Å, C_Q in MHz in r²SCAN, LAK, HSE06 and semicore r²SCAN, and η in r²SCAN", "rows": ["72 (InGa2) 1.86 2.25 4.19 3.94 4.35 4.19 0.49", "73 (In2Ga) 1.85 2.12 4.51 4.10 4.79 4.52 0.10", "74 (In4) 2.18 2.32 3.41 3.14 3.63 3.41 0.00", "75 (In2Ga) 1.84 2.32 4.41 4.17 4.58 4.41 0.51", "76 (InGa2) 1.81 2.10 4.77 4.42 4.99 4.77 0.20", "77 (In4) 2.17 2.31 2.44 2.38 2.49 2.43 0.96", "78 (In4) 2.06 2.33 -2.90 -2.71 -3.04 -2.87 0.29", "79 (In2Ga2) 1.89 2.35 3.86 3.70 3.91 3.86 0.54", "80 (In3) 2.05 2.13 2.26 2.04 2.47 2.25 0.32", "81 (In2Ga) 1.86 2.14 4.57 4.34 4.69 4.56 0.26", "82 (In3) 1.98 2.07 5.55 5.11 5.83 5.54 0.33", "83 (In2Ga) 1.90 2.18 4.46 4.27 4.60 4.47 0.47", "84 (In2Ga) 1.83 2.11 5.20 4.79 5.48 5.20 0.49", "85 (In3Ga) 1.87 2.24 -2.54 -2.41 -2.62 -2.54 0.82", "86 (In2Ga) 1.85 2.14 3.76 3.46 3.98 3.77 0.57", "87 (In2Ga) 1.85 2.17 5.65 5.16 5.94 5.63 0.21", "88 (InGa2) 1.86 2.43 4.96 4.69 5.16 4.97 0.70", "89 (In3Ga) 1.86 2.26 -2.29 -2.14 -2.36 -2.29 0.67", "90 (In2Ga) 1.83 2.11 5.74 5.25 6.02 5.74 0.63", "91 (In4) 2.10 2.32 3.76 3.46 4.02 3.76 0.51", "92 (In4) 2.09 2.46 1.33 1.34 1.32 1.34 0.66", "93 (InGa2) 1.84 2.08 5.62 5.20 5.89 5.63 0.10", "94 (In4) 2.18 2.31 -2.61 -2.38 -2.78 -2.60 0.40", "95 (InGa2) 1.81 2.24 5.66 5.35 5.86 5.67 0.23", "96 (In3Ga) 1.87 2.56 3.28 2.98 3.48 3.27 0.31", "97 (In3) 2.07 2.26 2.47 2.30 2.56 2.46 0.31", "98 (In2Ga) 1.83 2.17 4.60 4.24 4.87 4.61 0.71", "99 (In3) 2.00 2.10 4.73 4.19 5.03 4.70 0.27", "100 (In3Ga) 1.89 2.36 -2.45 -2.27 -2.56 -2.45 0.78", "101 (In4) 2.11 2.60 2.58 2.35 2.78 2.57 0.44", "102 (In3Ga) 2.06 2.22 -2.78 -2.57 -2.92 -2.78 0.66", "103 (In3) 2.01 2.16 3.78 3.43 4.02 3.76 0.45", "104 (In3) 2.14 2.18 -3.68 -3.46 -3.84 -3.65 0.91", "105 (In2Ga) 1.83 2.17 5.55 5.15 5.80 5.55 0.24", "106 (In2Ga) 1.82 2.10 4.67 4.39 4.92 4.68 0.33", "107 (In3Ga) 1.83 2.38 -2.55 -2.40 -2.71 -2.56 0.42", "108 (In4) 2.03 2.19 1.94 1.81 2.04 1.92 0.77", "109 (In3Ga) 1.90 2.49 -2.38 -2.28 2.47 -2.37 0.97", "110 (In4) 2.14 2.47 -1.86 -1.73 -1.98 -1.85 0.75", "111 (In3) 2.01 2.11 4.36 -4.18 4.59 4.36 0.99", "112 (In2Ga) 1.80 2.10 5.04 4.59 5.28 5.04 0.76", "113 (In2Ga) 1.93 2.10 2.78 2.52 2.90 2.80 0.06", "114 (In3Ga) 1.81 2.52 -3.03 -2.89 -3.14 -3.04 0.41", "115 (In4) 2.10 2.45 4.41 4.07 4.68 4.41 0.38", "116 (In3Ga) 1.98 2.18 1.40 1.30 1.47 1.41 0.47", "117 (In3Ga) 1.90 2.30 -2.01 -1.95 -2.05 -2.01 0.95", "118 (In3) 2.07 2.13 5.97 5.52 6.28 5.96 0.40", "119 (In3) 2.03 2.07 5.41 4.92 5.71 5.40 0.16", "120 (In3Ga) 1.91 2.28 2.87 2.69 3.04 2.88 0.41", "121 (In3Ga) 2.08 2.14 -2.13 -2.01 -2.21 -2.10 0.71", "122 (In4) 2.11 2.45 2.54 2.36 2.71 2.53 0.38", "123 (In4) 2.09 2.24 2.94 2.76 3.05 2.92 0.45", "124 (In3Ga) 1.91 2.58 -2.37 -2.25 -2.47 -2.35 0.72", "125 (In3Ga) 1.87 2.45 2.54 2.39 2.67 2.54 0.74", "126 (In2Ga2) 1.86 2.55 4.60 4.30 4.79 4.61 0.66", "127 (Ga3) 1.87 1.93 7.32 6.91 7.50 7.34 0.12", "128 (In4) 2.10 2.21 1.48 1.38 1.54 1.47 0.32", "129 (In3Ga) 1.96 2.33 2.73 2.59 2.90 2.74 0.82", "130 (In3) 2.13 2.24 3.65 3.33 3.93 3.65 0.76", "131 (In3Ga) 1.91 2.29 -2.44 -2.33 -2.52 -2.44 0.55", "132 (In3) 2.02 2.11 4.97 4.59 5.21 4.96 0.77", "133 (In4) 2.18 2.31 -2.63 -2.57 -2.74 -2.61 0.59", "134 (In4) 2.09 2.33 3.52 3.39 3.66 3.52 0.14", "135 (In2Ga) 1.79 2.12 4.57 4.20 4.79 4.58 0.54", "136 (In3Ga) 1.86 2.27 -1.90 -1.85 -1.91 -1.91 0.55", "137 (In4) 2.06 2.32 1.71 1.68 1.76 1.70 0.80", "138 (In3) 2.05 2.10 5.40 5.09 5.60 5.40 0.33", "139 (In4) 2.07 2.60 2.93 -2.82 3.03 2.93 0.99", "140 (In4) 2.16 2.28 1.51 1.41 1.59 1.50 0.89", "141 (In3) 2.06 2.14 -3.02 -2.72 -3.23 -3.02 0.61", "142 (In3) 2.06 2.13 3.22 2.99 3.41 3.22 0.37", "143 (In3) 2.08 2.21 5.08 4.63 5.39 5.08 0.14", "144 (In3Ga) 1.91 2.33 1.81 1.68 1.93 1.81 0.93", "145 (In3Ga) 1.91 2.34 2.44 2.31 2.54 2.43 0.54", "146 (In3Ga) 1.86 2.30 -1.91 -1.77 -2.02 -1.93 0.88", "147 (In3Ga) 1.82 2.28 2.75 2.56 2.92 2.75 0.17", "148 (In2Ga) 1.85 2.22 -4.70 -4.42 -4.88 -4.71 0.47", "149 (In3) 2.10 2.22 4.59 4.20 4.84 4.57 0.22", "150 (In3Ga) 1.88 2.39 -2.99 -2.82 -3.10 -2.99 0.56", "151 (In4) 2.12 2.24 -2.34 -2.32 -2.41 -2.31 0.46", "152 (InGa2) 1.82 2.25 5.27 4.89 5.50 5.28 0.55", "153 (In2Ga) 1.84 2.10 5.27 4.86 5.54 5.27 0.51", "154 (In3) 2.04 2.08 5.00 4.50 5.33 5.00 0.36", "155 (InGa2) 1.81 2.19 5.43 5.12 5.61 5.44 0.17", "156 (In3Ga) 1.97 2.30 2.34 2.26 2.40 2.32 0.75", "157 (InGa2) 1.84 2.16 5.33 5.05 5.52 5.34 0.57", "158 (In3Ga) 1.90 2.48 -2.34 -2.26 -2.41 -2.35 0.77", "159 (In3Ga) 1.91 2.36 -2.94 -2.79 -3.03 -2.92 0.54", "160 (In2Ga) 1.78 2.18 4.65 4.24 4.90 4.64 0.56", "161 (In2Ga) 1.90 2.09 5.43 4.99 5.70 5.41 0.19", "162 (In4) 2.13 2.29 -2.56 -2.42 -2.68 -2.56 0.60", "163 (In2Ga2) 1.87 2.64 3.83 3.52 4.04 3.84 0.54", "164 (In3) 2.06 2.11 5.10 4.64 5.41 5.10 0.61", "165 (InGa2) 1.87 2.10 5.89 5.55 6.10 5.90 0.26", "166 (In3) 2.07 2.18 2.79 2.58 2.91 2.79 0.68", "167 (InGa2) 1.86 2.14 6.43 6.06 6.65 6.44 0.49", "168 (In3) 2.05 2.14 4.89 4.46 5.21 4.89 0.46", "169 (In3Ga) 2.07 2.26 -2.30 -2.22 -2.37 -2.30 0.26", "170 (In4) 2.14 2.21 2.14 1.98 -2.25 2.13 0.97", "171 (In2Ga) 1.81 2.24 3.97 3.68 4.20 3.97 0.64", "172 (In4) 2.06 2.26 -2.71 -2.56 -2.84 -2.69 0.57", "173 (In3) 2.06 2.11 5.56 5.14 5.85 5.54 0.44", "174 (In4) 2.14 2.30 2.40 2.28 2.49 2.38 0.89", "175 (InGa3) 1.90 2.50 4.48 4.28 4.55 4.49 0.76", "176 (In3) 2.08 2.13 4.93 4.57 5.19 4.92 0.54", "177 (In2Ga) 1.81 2.19 5.37 5.00 5.61 5.38 0.58", "178 (In4) 2.09 2.25 -2.60 -2.51 -2.68 -2.59 0.30", "179 (In4) 2.12 2.39 3.25 2.96 3.50 3.26 0.60"], "mean_size_of_C_Q_MHz": {"all": {"r²SCAN": 3.68, "LAK": 3.43, "HSE06": 3.85, "semicore r²SCAN": 3.67}, "the 53 with 3 metals": {"r²SCAN": 4.76, "LAK": 4.41, "HSE06": 4.99, "semicore r²SCAN": 4.76}, "the 55 with 4 metals": {"r²SCAN": 2.63, "LAK": 2.48, "HSE06": 2.75, "semicore r²SCAN": 2.63}}}, "run_times": ["r²SCAN ground state, with core levels and field gradients, in VASP (180 atoms): 739 s on 16 vCPUs (AMD EPYC).", "LAK ground state, with core levels and field gradients, in VASP (180 atoms): 1,140 s on 16 vCPUs (AMD EPYC).", "HSE06 ground state, with core levels and field gradients, in VASP (180 atoms): 3,364 s on 16 vCPUs (AMD EPYC).", "semicore r²SCAN ground state, with core levels and field gradients, in VASP (180 atoms): 2,373 s on 16 vCPUs (AMD EPYC)."]}